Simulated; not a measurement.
{"formula": "Sr2Mg3Au4Al", "space_group": "P-4m2", "property": "electric field gradients and quadrupole couplings", "method": {"name": "r²SCAN", "program": "dft", "known_error": "These runs use's own PAW data, which differ from the ground state's."}, "notes": ["The gradients are for atoms at rest. Vzz is the tensor's principal value of largest size. A coupling is the size of eQVzz/h, for the isotope's tabulated quadrupole moment Q (Stone, IAEA, INDC(NDS)-0833, 2021). A site's number counts its element's sites in the structure's order.", "Spin–orbit coupling is left out, which can move the gradients at and beside Au. In our tests it moved some heavy elements' by next to nothing, and Bi's in Bi₂Se₃ by over half."], "structure": {"cell": {"a": 4.773, "c": 10.166}, "sites": [["Sr", "2g", 0, 0.5, 0.2581], ["Mg", "1a", 0, 0, 0], ["Mg", "2g", 0, 0.5, 0.6232], ["Au", "1c", 0.5, 0.5, 0.5], ["Au", "1d", 0, 0, 0.5], ["Au", "2g", 0, 0.5, 0.8841], ["Al", "1b", 0.5, 0.5, 0]], "relaxed_in": "r²SCAN", "starting_structure": "a calculated one from the Alexandria database"}, "values": {"sites": {"Sr": {"Vzz_1e21_V_per_m2": 0.24, "asymmetry": 0.37, "isotope": "87Sr", "quadrupole_coupling_size_MHz": 1.77, "highest_NQR_line_MHz": 0.291}, "Mg1": {"Vzz_1e21_V_per_m2": 1.46, "asymmetry": 0.0, "isotope": "25Mg", "quadrupole_coupling_size_MHz": 7.0, "highest_NQR_line_MHz": 2.1}, "Mg2": {"Vzz_1e21_V_per_m2": -0.52, "asymmetry": 0.4, "isotope": "25Mg", "quadrupole_coupling_size_MHz": 2.52, "highest_NQR_line_MHz": 0.734}, "Au1": {"Vzz_1e21_V_per_m2": 19.3, "asymmetry": 0.0, "Vzz_axis": "along c", "isotope": "197Au", "quadrupole_coupling_size_MHz": 255, "highest_NQR_line_MHz": 127}, "Au2": {"Vzz_1e21_V_per_m2": 12.9, "asymmetry": 0.0, "Vzz_axis": "along c", "isotope": "197Au", "quadrupole_coupling_size_MHz": 170, "highest_NQR_line_MHz": 85.2}, "Au3": {"Vzz_1e21_V_per_m2": -16.6, "asymmetry": 0.33, "Vzz_axis": "at right angles to c", "isotope": "197Au", "quadrupole_coupling_size_MHz": 220, "highest_NQR_line_MHz": 112}, "Al": {"Vzz_1e21_V_per_m2": 1.3, "asymmetry": 0.0, "isotope": "27Al", "quadrupole_coupling_size_MHz": 4.61, "highest_NQR_line_MHz": 1.38}}}, "ground_state": {"method": "r²SCAN", "program": "dft", "energy_above_hull_meV_per_atom": 47, "magnetic_order": "none"}, "notes_on_the_results": {"notes": ["By Löwdin's projections in the DFT code, Au1's d orbitals hold 9.80 electrons, and dxy + dx²−y² − (dxz + dyz)/2 − dz² is 0.00, with z along the axis of Vzz; Au2's d orbitals hold 9.80 electrons, and dxy + dx²−y² − (dxz + dyz)/2 − dz² is +0.01, with z along the axis of Vzz; Au3's d orbitals hold 9.72 electrons, and dxy + dx²−y² − (dxz + dyz)/2 − dz² is +0.06, with z along the axis of Vzz. These counts move charge from anions to cations, so they compare only between sites with like neighbours, and to about 0.03 electron. A positive imbalance makes Vzz more positive, but uneven p orbitals, which aren't counted, often outweigh it.", "The gradient at Au1, Au2 and Au3 is less sure than the known error says. Those of linear gold(I) were 11 to 38% too small, and those of square-planar gold(III) up to 1.9 mm/s off, most of all where the measured one is near zero.", "At Sr, Mg1, Mg2 and Al, a coarser mesh of k-points may change the gradient by up to a quarter, or by 0.04 × 10²¹ V/m² where it is small."]}, "run_times": {"this_property": ["r²SCAN single point with electric field gradients (10 atoms, 1,690 k-points): 2.1 min on 4 vCPUs (Intel Xeon).", "r²SCAN single point with electric field gradients on a coarser k-mesh as a check (10 atoms, 784 k-points): 1.9 min on 4 vCPUs (Intel Xeon).", "r²SCAN single point (10 atoms, 384 k-points): 65 s on 4 vCPUs (Intel Xeon).", "Together these used 21 vCPU-minutes."]}}